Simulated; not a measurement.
{"material": "amorphous SiO₂/largely crystalline HfO₂ with an oxide layer of 75% Pb and 25% Cs", "family": "dipole layers between amorphous silica and largely crystalline hafnia", "design": {"dopant": "Cs", "codopant": "Pb", "share": 75}, "added_cations_1e14_per_cm2": {"Cs": 1.81, "Pb": 5.44}, "method": "Learned potentials made this structure. NEP89 quenched the two films, and PET-MAD relaxed them, and then, with every mass set to 25 u, melted the middle of the stack at 5000 K, held it at 3200 K for 4.5 ps, cooled it to 1400 K in 9 ps and then to 100 K, and relaxed it. r²SCAN at 500 eV (PAW, Γ point, dipole correction) then relaxed it for up to 12 steps, towards 0.12 eV/Å. Atoms tagged 0 stayed where the potentials put them, and those tagged 2 moved as one body. The undoped stacks' and crystalline oxides' values were calculated beforehand in the DFT code, with the same PAW files. A threshold shift is the vacuum step of a blank, which is the same stack with a layer of HfO₂, less this stack's.", "check_against_measurements": "This method missed its check: for six elements, differences between mean shifts were 0.32 V off, where 0.25 was allowed and predicting no change gives 0.44. That supports a large change's direction, and not its size. The other quantities are unchecked. No measured shift was compared for Cs. No measured shift was compared for Pb.", "limits": "There is no silicon channel, gate metal or fixed charge, and the layer was put at the interface by hand. The potentials have no explicit long-range electrostatics. PET-MAD's energies favour large dipoles more than r²SCAN's do, so it probably exaggerates differences between layers. The slab's free faces can set its gap. The melt's height is fixed by an assumed volume for each oxide, which the added thickness mostly repeats.", "note": "This is one small glass. Its step scatters from glass to glass by 0.6 to 1.2 V, depending on the layer, so only the mean of many is a prediction. A state's shares are as the DFT code divides it among the atoms, and another division would give other shares.", "zero_of_the_shifts": "The blank only adds HfO₂ to HfO₂, which should shift nothing, yet its vacuum step lies 0.26 ± 0.05 V from that of the stack with no layer, for an unknown cause. So the zero of these shifts is unsure by about that much, and those from the blank were mostly more negative than the measured ones.", "threshold_shift_of_all_cells_V": {"mean": -1.32, "standard_error": 0.08, "cells": 127, "mean_from_the_stack_with_no_layer": -1.052}, "r2SCAN": {"vacuum_step_hafnia_less_silica_eV": -0.757, "slab_gap_eV": 3.344, "highest_filled_state_shares": {"Si": 0.0, "O": 0.75, "Hf": 0.04, "Pb": 0.2, "Cs": 0.01}, "lowest_empty_state_shares": {"Si": 0.02, "O": 0.43, "Hf": 0.03, "Pb": 0.49, "Cs": 0.02}, "threshold_shift_V": -1.155, "largest_force_left_eV_per_angstrom": 0.098, "dopants": {"Cs": {"effective_coordination_number": 6.94, "oxygen_bond_angstrom": 3.232, "share_of_its_oxygens_on_Si": 0.71, "share_of_its_oxygens_on_Hf": 0.43}, "Pb": {"effective_coordination_number": 3.43, "oxygen_bond_angstrom": 2.346, "share_of_its_oxygens_on_Si": 0.38, "share_of_its_oxygens_on_Hf": 0.69}}, "Si_O_Si_bridges": 44, "oxygens_on_one_Si": 8, "O_O_bonds": 0}, "structure_from_the_learned_potentials": {"cell_angstrom": [10.5, 10.5, 30.0], "elements": "Si Si O O O O Si Si O Si Si Si O O Si O O O O O Si Si Si O Si Si O O Si Si O Si O O O O O Si Si O O O O O O O O O O O Si O Si O O O Si O O O Si O O O O O O O O Si Si O O O O O O O O Hf Hf O Hf Hf O O Hf O O Hf Hf O O O Hf O O O O O O O Hf O O Hf Hf Hf Hf O O Hf Hf O O O Hf Hf O O O O O O Hf O O Hf Hf O O O O Hf O O Hf O O O Hf O Hf O Pb O O Pb Pb Pb O O O Cs O Pb O Cs Pb", "tags": "010100010111011111010101011000001110111100011011101101011010000110011010122222112222222112211212121211111112222112212221112122121212211111221111111111111111111", "positions_angstrom": [[0.085, 1.847, 6.362], [1.057, 8.162, 9.394], [5.733, 1.923, 9.025], [2.025, 3.95, 11.746], [9.48, 2.924, 5.731], [9.494, 8.159, 6.302], [8.336, 3.964, 6.358], [3.007, 0.821, 11.201], [6.788, 7.422, 6.072], [3.611, 4.225, 11.3], [6.368, 3.902, 13.083], [5.246, 0.886, 10.236], [6.843, 3.628, 5.783], [3.75, 5.775, 10.911], [4.351, 7.224, 11.248], [5.465, 0.845, 19.009], [5.685, 7.304, 12.131], [1.652, 1.629, 10.841], [8.656, 5.58, 6.253], [7.839, 7.848, 13.476], [0.212, 9.227, 6.653], [0.769, 2.96, 11.263], [4.4, 2.756, 8.63], [10.233, 2.674, 12.504], [8.275, 7.118, 6.734], [8.766, 7.672, 9.771], [1.376, 8.988, 10.749], [4.267, 8.167, 5.291], [3.259, 9.254, 6.041], [3.869, 7.798, 8.409], [1.657, 8.867, 5.93], [5.261, 3.991, 6.044], [6.153, 3.632, 14.629], [8.002, 6.918, 10.953], [2.646, 10.392, 12.48], [4.216, 2.88, 5.419], [6.545, 0.034, 10.622], [8.801, 1.902, 12.867], [7.238, 6.853, 12.389], [3.684, 3.38, 9.908], [1.594, 2.156, 5.813], [10.28, 0.24, 6.166], [2.362, 7.375, 8.837], [4.675, 7.93, 9.814], [3.793, 0.134, 9.904], [8.092, 7.309, 8.354], [8.476, 1.477, 9.456], [0.656, 3.132, 17.632], [7.173, 5.301, 12.832], [3.715, 9.208, 7.611], [2.115, 3.833, 17.467], [8.711, 9.293, 9.961], [5.203, 6.975, 5.97], [2.178, 4.79, 16.185], [8.313, 3.641, 7.938], [8.778, 0.552, 11.896], [8.171, 0.228, 10.431], [0.012, 2.103, 7.964], [10.318, 7.174, 9.741], [4.516, 6.73, 7.41], [3.172, 1.799, 6.09], [5.078, 5.465, 5.344], [3.427, 1.845, 7.701], [0.969, 8.56, 13.444], [10.233, 3.418, 10.056], [3.462, 0.288, 5.534], [4.916, 3.97, 7.656], [4.495, 1.503, 11.611], [8.831, 1.306, 14.349], [9.313, 2.744, 8.832], [1.964, 8.897, 12.269], [0.502, 9.185, 8.272], [7.923, 7.952, 18.84], [4.343, 4.277, 22.897], [1.866, 2.521, 24.654], [4.676, 6.026, 24.708], [9.925, 2.519, 24.709], [1.867, 6.024, 24.655], [5.787, 2.494, 20.88], [9.151, 6.225, 18.713], [3.233, 9.523, 23.181], [7.115, 9.525, 24.653], [5.82, 7.772, 24.283], [0.569, 4.269, 24.284], [4.343, 0.774, 22.897], [1.815, 7.774, 22.696], [0.568, 7.77, 24.283], [8.611, 2.666, 17.125], [2.743, 7.744, 18.946], [0.571, 0.77, 24.284], [8.484, 9.522, 23.181], [3.414, 2.854, 17.609], [4.688, 6.094, 17.24], [9.595, 0.771, 22.896], [4.263, 2.374, 19.434], [7.066, 7.77, 22.696], [2.98, 0.663, 19.179], [1.866, 9.522, 24.654], [10.416, 5.913, 17.232], [7.117, 6.025, 24.656], [5.721, 9.632, 20.807], [2.912, 9.424, 21.046], [7.08, 4.12, 20.609], [8.172, 0.825, 18.983], [0.241, 5.952, 20.496], [1.424, 7.796, 20.505], [1.453, 4.419, 20.695], [3.232, 6.026, 23.182], [5.818, 0.772, 24.284], [4.675, 9.522, 24.708], [7.113, 2.522, 24.653], [4.273, 9.505, 19.329], [9.481, 9.586, 19.032], [9.926, 6.02, 24.706], [1.815, 4.273, 22.698], [4.745, 9.142, 17.47], [8.482, 2.52, 23.182], [8.483, 6.021, 23.181], [4.673, 2.526, 24.709], [8.271, 9.556, 20.971], [2.989, 2.593, 20.999], [0.404, 9.543, 20.74], [9.593, 4.268, 22.897], [8.295, 2.455, 21.021], [3.233, 2.525, 23.181], [7.065, 0.772, 22.697], [0.254, 0.702, 18.906], [5.818, 4.274, 24.285], [9.566, 2.414, 18.941], [7.063, 4.274, 22.698], [7.793, 6.079, 20.946], [1.816, 0.775, 22.696], [9.594, 7.772, 22.894], [6.954, 7.97, 20.637], [8.675, 4.277, 19.308], [2.934, 5.988, 21.045], [6.88, 0.807, 20.562], [2.355, 4.741, 18.865], [4.344, 7.774, 22.895], [9.925, 9.52, 24.708], [1.529, 0.739, 20.55], [0.488, 2.674, 20.485], [4.05, 6.059, 19.14], [5.258, 7.466, 19.754], [7.697, 0.776, 16.511], [7.436, 2.755, 12.484], [0.022, 7.866, 18.919], [6.06, 4.121, 16.827], [9.46, 9.233, 14.284], [9.501, 4.328, 15.888], [9.308, 9.791, 16.99], [4.9, 3.968, 12.277], [7.792, 5.667, 17.178], [5.562, 10.076, 13.687], [3.266, 7.933, 12.214], [1.783, 6.911, 16.587], [5.318, 4.459, 19.501], [1.838, 0.416, 16.377], [6.244, 7.681, 16.74]]}, "structure_after_r2SCAN": {"cell_angstrom": [10.5, 10.5, 30.0], "elements": "Si Si O O O O Si Si O Si Si Si O O Si O O O O O Si Si Si O Si Si O O Si Si O Si O O O O O Si Si O O O O O O O O O O O Si O Si O O O Si O O O Si O O O O O O O O Si Si O O O O O O O O Hf Hf O Hf Hf O O Hf O O Hf Hf O O O Hf O O O O O O O Hf O O Hf Hf Hf Hf O O Hf Hf O O O Hf Hf O O O O O O Hf O O Hf Hf O O O O Hf O O Hf O O O Hf O Hf O Pb O O Pb Pb Pb O O O Cs O Pb O Cs Pb", "tags": "010100010111011111010101011000001110111100011011101101011010000110011010122222112222222112211212121211111112222112212221112122121212211111221111111111111111111", "positions_angstrom": [[0.085, 1.847, 6.362], [1.055, 8.159, 9.393], [5.733, 1.923, 9.025], [2.033, 3.947, 11.733], [9.48, 2.924, 5.731], [9.494, 8.159, 6.302], [8.336, 3.964, 6.358], [3.005, 0.824, 11.173], [6.788, 7.422, 6.072], [3.613, 4.241, 11.284], [6.401, 3.877, 12.99], [5.254, 0.882, 10.236], [6.843, 3.628, 5.783], [3.711, 5.797, 10.91], [4.366, 7.225, 11.232], [5.454, 1.049, 18.652], [5.696, 7.262, 12.113], [1.666, 1.644, 10.781], [8.656, 5.58, 6.253], [7.789, 7.771, 13.562], [0.212, 9.227, 6.653], [0.785, 2.967, 11.23], [4.4, 2.756, 8.63], [10.259, 2.667, 12.468], [8.275, 7.118, 6.734], [8.777, 7.687, 9.76], [1.357, 8.968, 10.761], [4.267, 8.167, 5.291], [3.259, 9.254, 6.041], [3.869, 7.798, 8.409], [1.657, 8.867, 5.93], [5.261, 3.991, 6.044], [6.195, 3.588, 14.531], [8.038, 6.992, 10.984], [2.601, 10.426, 12.458], [4.216, 2.88, 5.419], [6.554, 0.026, 10.605], [8.826, 1.889, 12.792], [7.25, 6.835, 12.397], [3.682, 3.4, 9.891], [1.594, 2.156, 5.813], [10.28, 0.24, 6.166], [2.362, 7.375, 8.837], [4.696, 7.924, 9.797], [3.804, 0.122, 9.894], [8.092, 7.309, 8.354], [8.462, 1.481, 9.422], [0.663, 3.319, 17.295], [7.22, 5.256, 12.726], [3.715, 9.208, 7.611], [2.115, 4.04, 17.118], [8.727, 9.31, 9.888], [5.203, 6.975, 5.97], [2.163, 4.991, 15.831], [8.313, 3.641, 7.938], [8.826, 0.544, 11.83], [8.178, 0.225, 10.391], [0.012, 2.103, 7.964], [10.32, 7.162, 9.716], [4.516, 6.73, 7.41], [3.172, 1.799, 6.09], [5.078, 5.465, 5.344], [3.427, 1.845, 7.701], [1.042, 8.537, 13.495], [10.232, 3.43, 10.039], [3.462, 0.288, 5.534], [4.916, 3.97, 7.656], [4.493, 1.5, 11.603], [8.869, 1.294, 14.267], [9.313, 2.744, 8.832], [1.969, 8.902, 12.276], [0.502, 9.185, 8.272], [7.915, 8.133, 18.536], [4.291, 4.478, 22.562], [1.814, 2.723, 24.32], [4.623, 6.228, 24.374], [9.873, 2.72, 24.374], [1.814, 6.225, 24.321], [5.751, 2.684, 20.533], [9.152, 6.412, 18.437], [3.18, 9.724, 22.847], [7.063, 9.726, 24.318], [5.768, 7.974, 23.948], [0.517, 4.47, 23.95], [4.291, 0.976, 22.563], [1.763, 7.975, 22.361], [0.516, 7.971, 23.948], [8.603, 2.874, 16.798], [2.722, 7.937, 18.604], [0.519, 0.971, 23.95], [8.431, 9.724, 22.847], [3.42, 3.067, 17.26], [4.746, 6.247, 16.938], [9.543, 0.972, 22.562], [4.238, 2.564, 19.099], [7.013, 7.971, 22.361], [2.964, 0.868, 18.835], [1.814, 9.723, 24.32], [10.415, 6.082, 16.954], [7.065, 6.226, 24.321], [5.698, 9.836, 20.456], [2.881, 9.623, 20.695], [7.055, 4.316, 20.291], [8.165, 1.026, 18.657], [0.22, 6.124, 20.15], [1.419, 7.991, 20.173], [1.448, 4.604, 20.353], [3.18, 6.227, 22.847], [5.766, 0.974, 23.949], [4.622, 9.724, 24.374], [7.061, 2.723, 24.319], [4.262, 9.702, 18.967], [9.46, 9.766, 18.748], [9.874, 6.222, 24.372], [1.763, 4.474, 22.364], [4.734, 9.318, 17.122], [8.43, 2.721, 22.848], [8.43, 6.222, 22.847], [4.62, 2.727, 24.375], [8.24, 9.753, 20.64], [2.956, 2.792, 20.659], [0.377, 9.74, 20.42], [9.541, 4.47, 22.563], [8.253, 2.648, 20.708], [3.18, 2.726, 22.847], [7.013, 0.973, 22.363], [0.236, 0.878, 18.558], [5.765, 4.475, 23.95], [9.561, 2.606, 18.593], [7.01, 4.475, 22.364], [7.782, 6.276, 20.622], [1.763, 0.976, 22.362], [9.541, 7.973, 22.56], [6.918, 8.165, 20.313], [8.654, 4.455, 18.991], [2.892, 6.201, 20.709], [6.853, 1.008, 20.227], [2.346, 4.942, 18.516], [4.292, 7.976, 22.56], [9.873, 9.721, 24.374], [1.51, 0.932, 20.206], [0.465, 2.87, 20.139], [4.035, 6.262, 18.802], [5.239, 7.672, 19.414], [7.583, 0.987, 16.276], [7.456, 2.719, 12.388], [0.014, 8.062, 18.602], [6.125, 4.276, 16.668], [9.43, 9.264, 14.3], [9.511, 4.551, 15.572], [9.212, 9.926, 16.683], [4.925, 3.971, 12.215], [7.8, 5.861, 16.884], [5.45, 10.035, 13.685], [3.32, 8.005, 12.181], [1.76, 7.121, 16.266], [5.28, 4.697, 19.257], [1.815, 0.702, 15.992], [6.322, 7.83, 16.459]]}, "run_times": ["melt and quench of 2 cells with the learned potential PET-MAD, 64 runs (159 atoms): 3,173 to 6,071 s each on 4 vCPUs (AMD EPYC).", "r²SCAN relaxation, 127 runs (159 atoms): 117 to 1,198 s each on 16 vCPUs (AMD EPYC, Intel Xeon).", "HSE06 single point, 4 runs (159 atoms): 474 to 796 s each on 16 vCPUs (AMD EPYC, Intel Xeon)."]}